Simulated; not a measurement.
{"formula": "K2IrF6", "space_group": "P-3m1", "property": "orbital make-up of the electronic states", "method": {"name": "r²SCAN, with Löwdin's projections of the states", "program": "our DFT code", "known_error": "In our tests on 61 crystals, our DFT code and VASP agreed within 0.05 eV on a centre and 1 point on a share nine times in ten, but another choice of orbitals often changes a share by 10 to 60% of itself, and typically moves a centre by 0.1 eV, or by 0.3 for an early metal's d and 0.7 for a metal's p."}, "notes": ["Our DFT code projects the states on free atoms' orbitals, made orthogonal by Löwdin's method, and our own script averages over energy, so counts and shares are approximate.", "A shell's centre is the mean energy of the middle 80% of its filled states, over all its element's atoms, and its marks are the means around their 10% and 90% points. Its count includes its share of the bonds, so a formally empty shell has one too.", "What a shell has below the lowest energy that is counted, as in the 2s bands of N, O and F, is left out, so its count can be short.", "Energies are from the valence-band top, and states are counted down to −12 eV, or −17 for K 3p. A shell may have gaps between its marks, so its centre is a mean and needn't be a level. Weight in a distant band can pull a mark far out, and the centre too.", "The shares of the highest filled and the lowest empty state are means over any states that are degenerate with them. Those within 0.3 eV can differ, since a flatter band nearby can outweigh that state.", "The rest of the states lies in shells that aren't named, such as most elements' outer s, or in no orbital, as between the atoms. Most metals' empty p shells aren't projected on, so their neighbours' counts and shares take in part of that weight.", "These states are calculated without spin–orbit coupling, which would split Ir 5d.", "The remaining notes are on the crystal's structure and ground state.", "With spin–orbit coupling a gap in r²SCAN is usually too narrow, so it needn't be nearer the real one than the gap without.", "The magnetic orders were compared without spin–orbit coupling, which is strong on Ir, and can change which is lowest.", "r²SCAN can choose the wrong magnetic order, or give one to a crystal that really has none."], "caution": "The crystal's structure or ground state is in some doubt; see the notes after the results.", "structure": {"cell": {"a": 5.766, "c": 4.583}, "sites": [["K", "2d", "1/3", "2/3", 0.2863], ["Ir", "1a", 0, 0, 0], ["F", "6i", 0.1637, 0.8363, 0.7693]], "relaxed_in": "r²SCAN", "starting_structure": "a measured one from the Crystallography Open Database"}, "values": {"filled_shells": {"K 3p": {"electrons_per_atom": 6.0, "centre_eV": -12.03, "lower_mark_eV": -12.1, "upper_mark_eV": -12.0}, "Ir 5d": {"electrons_per_atom": 6.4, "centre_eV": -3.34, "lower_mark_eV": -6.9, "upper_mark_eV": -0.1}, "F 2p": {"electrons_per_atom": 5.6, "centre_eV": -4.43, "lower_mark_eV": -6.5, "upper_mark_eV": -2.8}}, "shares_within_0.3_eV_of_the_valence_band_top_percent": {"Ir 5d": 65, "F 2p": 33, "the rest": 1}, "shares_within_0.3_eV_of_the_conduction_band_bottom_percent": {"Ir 5d": 72, "F 2p": 27, "the rest": 1}, "shares_of_the_highest_filled_state_percent": {"Ir 5d": 64, "F 2p": 35, "the rest": 1}, "shares_of_the_lowest_empty_state_percent": {"Ir 5d": 73, "F 2p": 25, "the rest": 2}}, "ground_state": {"method": "r²SCAN", "program": "our DFT code", "energy_above_hull_meV_per_atom": 0, "magnetic_order": "antiferromagnetic"}, "notes_on_the_results": {"notes": ["The highest energy at which K 3p holds most of the states is −11.90 eV, and the next band begins 4.75 eV above that.", "The remaining notes are on the crystal's structure and ground state.", "Learned potentials relaxed some other structures of this formula and put them higher, and DFT didn't calculate them, so one may still be lower.", "Without a U, the gap in r²SCAN of a compound with moments on an open d shell can be several times too narrow.", "Spin–orbit coupling takes the ground state's largest spin moment from 0.52 to 0.26 μB."]}, "run_times": {"this_property": ["Our DFT code, r²SCAN single point with density of states (18 atoms, 6×6×6 k-mesh, 12×12×12 k-mesh for the density of states, spin-polarised): 1.8 min on 16 vCPUs (AMD EPYC)."]}}